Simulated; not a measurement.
{"formula": "CaTiF6", "space_group": "C2/m", "property": "band gap under pressure", "method": {"name": "r²SCAN, from cells of slightly less and more volume with the shape and atoms relaxed, at 0 K", "program": "dft", "known_error": "In our tests of r²SCAN on nine mostly stiff crystals without moments, the gap's dE/d ln V was on average 1.0 eV from the measured one and its dE/dP 7 meV per GPa, though a soft crystal's error per GPa can be many times that."}, "notes": ["The remaining notes are on the crystal's structure and ground state.", "The gap of a halide in r²SCAN is typically 25 to 35% too narrow, by our tests."], "caution": "Some of these results are doubtful; see the notes after them.", "structure": {"cell": {"a": 9.94, "b": 5.829, "c": 5.74, "beta": 125.23}, "sites": [["Ca", "2a", 0, 0, 0], ["Ti", "2d", 0, 0.5, 0.5], ["F", "4i", 0.2739, 0, 0.3363], ["F", "8j", 0.0311, 0.2731, 0.7572]], "relaxed_in": "r²SCAN", "starting_structure": "a calculated one from the Alexandria database"}, "values": {"gap_slope_with_pressure_meV_per_GPa": null, "gap_slope_with_log_volume_eV": null, "least_direct_gap_slope_with_log_volume_eV": null, "hydrostatic_bulk_modulus_GPa": null}, "ground_state": {"method": "r²SCAN", "program": "dft", "energy_above_hull_meV_per_atom": 0, "band_gap_eV": 5.4, "magnetic_order": "none"}, "notes_on_the_results": {"notes": ["Under pressure the structure rearranges, with atoms moving by up to 0.14 Å, so the numbers that follow may be far off, and don't count as results. With 2% less and more volume (steps of 0.02 in ln V), and the shape and atoms relaxed, the pressure changes by +0.17 and −0.11 GPa, which is a bulk modulus of 6.9 GPa. Each 1% of volume changes a by 0.50%, b by 0.02% and c by 0.50%, and the angles too. The r²SCAN gap changes by +9 meV when squeezed and by −11 meV when stretched, so dE/d ln V is −0.49 eV and dE/dP is 71.5 meV per GPa. The gap stays direct, so the least direct gap has nearly the same slope.", "Its elastic constants didn't settle whether the structure is mechanically stable, and these results are for it with its symmetry kept."]}, "run_times": {"this_property": ["r²SCAN relaxation in a fixed cell, 7 runs (8 atoms, 300 k-points): from 6 s to 18 s (both of those: 4 steps) on 16 vCPUs, summing to 88 s.", "r²SCAN single point with band energies, 3 runs (8 atoms, 4×4×4 k-mesh, bands at 74 k-points): 15 to 16 s each on 4 vCPUs (Intel Xeon), summing to 47 s.", "Together these used 27 vCPU-minutes."]}}